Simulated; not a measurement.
{"formula": "AgZr2(PO4)3", "space_group": "R-3c", "property": "Seebeck coefficient against doping and temperature", "of": {"carriers": "holes"}, "method": {"name": "Boltzmann equation at a constant relaxation time, on HSE06's bands with spin–orbit coupling, as our own script fitted them to its levels and r²SCAN's", "program": "The DFT code and BoltzTraP2 26.3.1", "known_error": "In our only tests with gaps over 1 eV in r²SCAN, on three oxides and TiCoSb, whose gaps reach 2.2 eV, it fell short of all 14 measured coefficients, typically by a third."}, "notes": ["BoltzTraP2 interpolated the bands from 34 k-points that symmetry leaves distinct, and misses further points near the edges by about 4 meV.", "Each mass is that of one parabolic band with as many holes and the same conductivity or Seebeck coefficient.", "The values without an axis are for grains of all orientations side by side.", "While one sign of carrier conducts, the coefficient depends on how the relaxation time changes with energy, and not on its length. The second set of values has scattering in proportion to the density of states, which in doped crystals missed measurements by more, nearly always falling short, and sometimes had the wrong sign.", "Doping only moves the Fermi level in the static crystal's bands, which is crude at 10²¹ per cm³. Phonon drag and polarons are left out, and whether the crystal can be so doped or so heated isn't calculated.", "The remaining notes are on the crystal's structure and ground state.", "r²SCAN puts Cu's and Ag's filled d levels too high, so such a compound's gap is typically 0.8 to 1.5 eV too narrow, and can close."], "caution": "Some of these results are doubtful; see the notes after them.", "structure": {"cell": {"a": 8.877, "c": 22.802}, "sites": [["Ag", "6b", 0, 0, 0], ["Zr", "12c", 0, 0, 0.1449], ["P", "18e", 0.2896, 0, 0.25], ["O", "36f", 0.0156, 0.1992, 0.1951], ["O", "36f", 0.0248, 0.1957, 0.9127]], "relaxed_in": "r²SCAN", "starting_structure": "a calculated one from the Materials Cloud three-dimensional crystals database, as copied in the data set Massive Atomic Diversity"}, "values": {"net_doping_per_cm3": [1e+18, 1e+19, 1e+20, 1e+21], "seebeck_coefficient_microvolt_per_K": {"300 K": [689, 491, 300, 136], "600 K": [776, 577, 380, 186], "900 K": [802, 603, 405, 205]}, "seebeck_coefficient_with_scattering_by_density_of_states_microvolt_per_K": {"300 K": [581, 384, 196, 67], "600 K": [708, 510, 314, 138], "900 K": [763, 564, 367, 176]}, "seebeck_coefficient_by_axis_microvolt_per_K": {"a": {"300 K": [693, 495, 304, 133], "600 K": [773, 574, 376, 181], "900 K": [799, 600, 402, 202]}, "c": {"300 K": [685, 488, 297, 138], "600 K": [778, 580, 382, 189], "900 K": [803, 605, 406, 207]}}, "conductivity_over_relaxation_time_1e18_per_ohm_m_s": {"300 K": [0.0069, 0.069, 0.66, 5.4], "600 K": [0.0046, 0.046, 0.45, 4.1], "900 K": [0.0034, 0.034, 0.34, 3.1]}, "conductivity_over_relaxation_time_by_axis_1e18_per_ohm_m_s": {"a": {"300 K": [0.0043, 0.042, 0.41, 3.5], "600 K": [0.0028, 0.028, 0.28, 2.5], "900 K": [0.0021, 0.021, 0.21, 1.9]}, "c": {"300 K": [0.012, 0.12, 1.2, 9.3], "600 K": [0.0081, 0.081, 0.8, 7.2], "900 K": [0.0061, 0.061, 0.61, 5.6]}}, "fermi_level_below_the_valence_band_top_eV": {"300 K": [-0.14, -0.08, -0.02, 0.06], "600 K": [-0.35, -0.23, -0.11, 0.02], "900 K": [-0.58, -0.4, -0.22, -0.03]}, "conductivity_mass_in_electron_masses": {"300 K": [4.1, 4.1, 4.2, 5.2], "600 K": [6.1, 6.1, 6.2, 6.9], "900 K": [8.2, 8.2, 8.3, 9.0]}, "seebeck_mass_in_electron_masses": {"300 K": [4.5, 4.6, 4.7, 5.3], "600 K": [4.5, 4.5, 4.4, 4.2], "900 K": [3.6, 3.6, 3.6, 3.3]}, "highest_power_factor_over_relaxation_time_1e10_W_per_m_K2_s": {"300 K": 10, "600 K": 14, "900 K": 13}, "doping_at_that_power_factor_per_cm3": {"300 K": 8e+20, "600 K": 1e+21, "900 K": 1e+21}, "seebeck_coefficient_at_that_power_factor_microvolt_per_K": {"300 K": 153, "600 K": 186, "900 K": 205}, "gap_of_these_bands_eV": 5.75}, "ground_state": {"method": "r²SCAN", "program": "dft", "energy_above_hull_meV_per_atom": 0, "magnetic_order": "none"}, "notes_on_the_results": {"notes": ["The bands are r²SCAN's, corrected by a fit to HSE06's own levels at 33 k-points. Near the edges the fit misses a point that is left out of it by about 7 meV, on average.", "The bands have a gap of 5.75 eV, against a gap of 4.35 eV in r²SCAN with spin–orbit coupling.", "Within 0.3 eV of their top, the valence bands have maxima at Γ (one valley), at Γ (one valley, 0.06 eV lower), at a point near k = (0.31, 0, 0) (one valley, 0.17 eV lower) and at the zone-boundary point k = (0.5, 0, 0.5) (3 valleys, 0.25 eV lower). Here k is in the reciprocal axes of the conventional cell. Valleys with a barrier of under 15 meV between them count as one.", "The highest power factor is sought among the dopings of 10¹⁷ to 10²¹ per cm³ that give the coefficient the carriers' own sign, and leave the Fermi level within 0.5 eV of the gap. At 600 and 900 K it is still rising at one of those limits."]}, "run_times": {"this_property": ["r²SCAN+SOC single point with band energies, 5 runs (36 atoms, 25 k-points): from 16 s (bands at 4 k-points) to 56 s (bands at 27 k-points) on 16 vCPUs (AMD EPYC), summing to 2.5 min.", "Gaussian-process model of a hybrid's correction to the bands, 4 runs: 1 to 2 s each on 4 vCPUs (AMD EPYC), summing to 5 s.", "HSE06+SOC single point with band energies, 5 runs (36 atoms, 2×2×2 k-mesh, light settings): from 2.1 min (bands at 5 k-points) to 2.4 min (bands at 6 k-points) on 32 vCPUs, summing to 11 min.", "BoltzTraP2, band interpolation and Boltzmann transport (36 atoms, 29 bands, 34 irreducible k-points): 7 s on 4 vCPUs (AMD EPYC).", "BoltzTraP2, band interpolation and search for valleys (36 atoms, 29 bands, 34 irreducible k-points): 2 s on 4 vCPUs (AMD EPYC).", "Together these used 6.7 vCPU-hours."]}}